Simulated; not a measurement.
{"subject": "a clean grain boundary", "material": "Al (fcc)", "boundary": "Σ3 (7 7 -11)/(-5 -5 13)[1-10] asymmetric tilt boundary", "method": "Plane-wave PAW DFT in our DFT code, at 0 K, without vibrations or spin–orbit coupling. The cell is a periodic bicrystal of 124 atoms, with two equivalent boundaries about 17 Å apart. r²SCAN relaxed its atoms (to 0.01 eV/Å, from a shaken start in place of the program's test for saddles) and its third vector, with the other two held at r²SCAN's bulk lattice. The boundary's energy is the bicrystal's excess over the perfect crystal, on the same k-points in the plane. The work of separation is the energy to part one boundary into two faces in the same repeat, so it has no plastic work and no larger reconstruction. The faces are as the cut leaves them, and may keep part of the boundary. r²SCAN relaxed the faces on a coarser mesh, and their energy is on the bicrystal's. The values in PBEsol and RPBE are single points on r²SCAN's structures, scaled evenly to each method's own bulk volume. The bicrystal's mesh has 64 k-points, a Gaussian smearing of 0.15 eV is extrapolated to none, and the smooth cutoff's middle is 450 eV in r²SCAN, 450 eV in PBEsol and 450 eV in RPBE. The search for lower electronic states was on for these energies.", "search": "Potentials only proposed the structures. 1,012 trials, many with annealing, varied the grains' slide and the boundary's number of atoms, in repeats of up to 2 coincidence cells. Most ran on the learned potential NEP89, and the learned potential PET-MAD ranked the best. The first two searches, which were independent, ended on the same energy. r²SCAN relaxed 4 candidates, and this is the lowest that ended soundly, or the simplest within 0.003 J/m² plus 0.7% of it. The cut is the weakest that the potential found among 79 flat and wavy ones, with the two weakest compared in r²SCAN.", "lab_check": "This sort missed its lab check, of clean boundaries in metals. The median of three of our higher-energy boundaries stood for a polycrystal. The energies were measured hot, and ours are at 0 K. Works of separation are unchecked.", "our_tests": "These are of samples from all our crystals. Of 62 boundaries searched again, about three times as long and from other seeds, 4 fell by 3 to 5% in energy and no other by over 1%. In 30, grains 1.7 times as thick changed the energy by 1.3% on average (at most 6.5%), and the excess volume by 0.03 Å (10% of its mean). Relaxing 13 again, with no symmetry and the program's own tolerances and test for saddles, left 12 within 0.5%, while one grain of the other transformed. On six, VASP's r²SCAN was within 3% of our DFT code's in the work of separation, and in the energy within 4%, or 0.003 J/m² for a twin of 0.02.", "geometry": {"disorientation_deg": 60, "lower_grain's_directions": {"x": "[1-10]", "y": "[-11 -11 -14]"}, "r²SCAN_lattice_constants_A": [3.995, 3.995, 3.995], "in_series": ["the misorientation of the (111) twin, on other planes through [1-10], at 83.3° (the plane's inclination to (111))"]}, "boundary_energy_J_m2": {"r²SCAN": 0.534, "PBEsol": 0.445, "RPBE": 0.395}, "work_of_separation_J_m2": {"r²SCAN": 1.61, "PBEsol": 1.77, "RPBE": 1.33}, "agreement": "The methods agree on the sign of the boundary's energy, and span 26% of r²SCAN's value. The methods agree on the sign of the work of separation, and span 27% of r²SCAN's value.", "r²SCAN_plain_faces": {"about": "r²SCAN relaxed the perfect crystal's slab, 14 Å thick or more and in its smallest repeat, at the flat cut on this plane that the potential found weakest. Where the grains' planes differ, it's the mean of their two slabs. The work to those faces is the work of that cleaving less the boundary's energy.", "work_of_cleaving_the_perfect_crystal_J_m2": 2.11, "work_of_separation_to_those_faces_J_m2": 1.58}, "r²SCAN_form": {"about": "A bond joins atoms within 3.41 Å. An atom is disturbed if its nearest shells, of twelve or more atoms, lie, as a root mean square, over a tenth of the shortest bond from their places in either grain. A hole's radius is the distance from its middle to the nearest nucleus. Counts are for one boundary.", "excess_volume_A3_per_A2": 0.34, "repeat_in_coincidence_cells": 1, "repeat's_area_A2": 59.0, "the_boundary's_plane_is": "no mirror or glide plane", "disturbed_atoms_per_nm2": 30.5, "net_bonds_missing_per_nm2": 11.9, "bonds_cut_in_separation_per_nm2": 42.3, "shortest_distances_A": {"bicrystal": {"Al–Al": 2.65}, "bulk": {"Al–Al": 2.82}}, "roomiest_hole's_radius_A": {"bicrystal": 2.16, "bulk": 2.0}}, "r²SCAN_sites": {"about": "The 12 most disturbed of the boundary's unlike sites, and then the bulk's.", "columns": ["element", "height_over_the_boundary_A", "in_each_repeat", "bonds", "shortest_bond_A", "mean_bond_A", "voronoi_volume_A3"], "rows": [["Al", 0.89, 1, 11, 2.77, 2.85, 17.2], ["Al", 1.67, 1, 11, 2.79, 2.85, 17.2], ["Al", 0.7, 1, 10, 2.65, 2.74, 15.8], ["Al", -0.01, 1, 11, 2.7, 2.84, 16.7], ["Al", -0.8, 1, 11, 2.7, 2.83, 16.7], ["Al", 0.11, 1, 11, 2.73, 2.83, 16.8], ["Al", -1.07, 1, 11, 2.65, 2.8, 16.2], ["Al", -1.8, 1, 11, 2.77, 2.81, 16.4], ["Al", -0.24, 1, 11, 2.78, 2.87, 17.6], ["Al", -2.56, 1, 11, 2.73, 2.82, 16.5], ["Al", -1.0, 1, 11, 2.78, 2.87, 17.6], ["Al", -1.69, 1, 13, 2.8, 2.97, 17.7], ["Al", "bulk", null, 12, 2.82, 2.82, 15.9]]}, "r²SCAN_other_forms": [{"repeat_in_coincidence_cells": 1, "boundary_energy_J_m2": 0.529, "excess_volume_A3_per_A2": 0.28}, {"repeat_in_coincidence_cells": 1, "boundary_energy_J_m2": 0.552, "excess_volume_A3_per_A2": 0.22}], "r²SCAN_structure": {"about": "The relaxed bicrystal, in Cartesian Å. One boundary lies at z = 17.07, and the other at about 1.", "cell": [[2.825, 0.0, 0.0], [-1.412, 20.9, 0.0], [0.0, -4.593, 34.146]], "atoms": ["Al 1.41 5.76 0.45", "Al 1.41 15.33 0.57", "Al 0.00 17.72 0.80", "Al 1.41 8.51 1.35", "Al 0.00 10.90 1.55", "Al 1.41 20.00 1.63", "Al 1.41 1.59 2.14", "Al 0.00 4.01 2.24", "Al 1.41 13.22 2.35", "Al 0.00 15.59 2.94", "Al 1.41 6.35 3.12", "Al 1.41 17.93 3.41", "Al 0.00 8.74 3.71", "Al 0.00 20.34 4.00", "Al 1.41 11.09 4.15", "Al 0.00 1.85 4.50", "Al 0.00 13.47 4.78", "Al 1.41 4.21 4.89", "Al 1.41 15.85 5.36", "Al 0.00 6.59 5.53", "Al 0.00 18.23 5.86", "Al 1.41 8.99 6.12", "Al 0.00 -0.28 6.40", "Al 0.00 11.36 6.63", "Al 1.41 2.12 6.91", "Al 1.41 13.74 7.22", "Al 0.00 4.49 7.38", "Al 0.00 16.13 7.79", "Al 1.41 6.87 7.97", "Al 1.41 18.51 8.29", "Al 0.00 9.26 8.54", "Al 1.41 0.00 8.81", "Al 1.41 11.64 9.08", "Al 0.00 2.39 9.33", "Al 0.00 14.03 9.66", "Al 1.41 4.77 9.84", "Al 1.41 16.41 10.24", "Al 0.00 7.16 10.41", "Al 0.00 18.78 10.72", "Al 1.41 9.54 11.00", "Al 0.00 0.28 11.23", "Al 0.00 11.91 11.51", "Al 1.41 2.67 11.77", "Al 1.41 14.31 12.09", "Al 0.00 5.05 12.27", "Al 0.00 16.69 12.74", "Al 1.41 7.43 12.85", "Al 1.41 19.05 13.12", "Al 0.00 9.81 13.48", "Al 1.41 0.56 13.63", "Al 1.41 12.16 13.92", "Al 0.00 2.97 14.22", "Al 0.00 14.55 14.51", "Al 1.41 5.31 14.69", "Al 0.00 7.68 15.27", "Al 1.41 16.90 15.38", "Al 1.41 -1.59 15.49", "Al 0.00 0.90 16.00", "Al 1.41 10.00 16.07", "Al 0.00 12.39 16.28", "Al 1.41 3.18 16.83", "Al 0.00 5.57 17.06", "Al 0.00 15.14 17.18", "Al 0.00 -1.06 17.78", "Al 0.00 8.36 17.96", "Al 0.00 17.61 18.37", "Al 1.41 13.08 18.47", "Al 0.00 1.56 18.74", "Al 0.00 10.85 19.24", "Al 1.41 6.26 19.25", "Al 1.41 15.55 19.65", "Al 1.41 -0.62 20.04", "Al 0.00 4.02 20.05", "Al 1.41 8.72 20.44", "Al 0.00 13.37 20.82", "Al 1.41 18.03 20.93", "Al 1.41 1.86 21.22", "Al 0.00 6.52 21.61", "Al 1.41 11.16 21.79", "Al 0.00 15.86 22.09", "Al 0.00 -0.36 22.40", "Al 1.41 4.30 22.58", "Al 0.00 8.99 22.89", "Al 1.41 13.65 23.22", "Al 1.41 -2.57 23.43", "Al 0.00 2.11 23.68", "Al 1.41 6.78 24.01", "Al 0.00 11.45 24.26", "Al 1.41 16.13 24.53", "Al 1.41 -0.09 24.82", "Al 0.00 4.58 25.06", "Al 1.41 9.26 25.33", "Al 0.00 13.93 25.64", "Al 0.00 -2.30 25.89", "Al 1.41 2.38 26.13", "Al 0.00 7.05 26.44", "Al 1.41 11.73 26.72", "Al 0.00 16.40 26.96", "Al 0.00 0.17 27.25", "Al 1.41 4.86 27.51", "Al 0.00 9.53 27.77", "Al 1.41 14.19 28.09", "Al 1.41 -2.02 28.35", "Al 0.00 2.66 28.56", "Al 1.41 7.32 28.88", "Al 0.00 12.01 29.19", "Al 1.41 16.66 29.37", "Al 1.41 0.45 29.68", "Al 0.00 5.15 29.99", "Al 1.41 9.79 30.17", "Al 0.00 14.45 30.55", "Al 0.00 -1.73 30.84", "Al 1.41 2.94 30.95", "Al 0.00 7.58 31.34", "Al 1.41 12.28 31.72", "Al 1.41 -3.97 31.73", "Al 0.00 0.76 32.12", "Al 0.00 10.05 32.52", "Al 1.41 5.46 32.53", "Al 1.41 14.75 33.03", "Al 0.00 3.23 33.30", "Al 1.41 -1.31 33.40", "Al 1.41 7.95 33.81", "Al 0.00 -3.53 33.99"]}, "run_times": ["search for the boundary's low forms, on the learned potential NEP89 (in LAMMPS) and the learned potential PET-MAD, 2 runs: 546 to 654 s each on 16 vCPUs (AMD EPYC).", "r²SCAN relaxation of the bulk, in our DFT code (1 atoms): 8 s on 16 vCPUs (AMD EPYC).", "r²SCAN relaxation of one form of the boundary, with single points of it and of the perfect crystal, in our DFT code, 3 runs (124 to 129 atoms): 293 to 366 s each on 16 vCPUs (Intel Xeon, Intel Xeon Platinum 8488C).", "r²SCAN relaxation of one form of the boundary, with single points of it and of the perfect crystal, in our DFT code (246 atoms): 689 s on 32 vCPUs (AMD EPYC 9755).", "r²SCAN single points of the bicrystal and the perfect crystal, in our DFT code, 3 runs (124 to 129 atoms): 30 to 43 s each on one H100.", "search for the weakest cut, on the learned potential PET-MAD (124 atoms): 99 s on 16 vCPUs (AMD EPYC).", "r²SCAN relaxation and single point of the cleaved cell, in our DFT code, 2 runs (124 atoms): 527 to 587 s each on 32 vCPUs (AMD EPYC 9755, Intel Xeon).", "PBEsol relaxation of the bulk, in our DFT code (1 atoms): 8 s on 16 vCPUs (AMD EPYC).", "PBEsol single points of the bicrystal and the perfect crystal, in our DFT code (124 atoms): 41 s on one H100.", "PBEsol single point of the cleaved cell, in our DFT code (124 atoms): 198 s on 32 vCPUs (Intel Xeon).", "RPBE relaxation of the bulk, in our DFT code (1 atoms): 9 s on 16 vCPUs (AMD EPYC).", "RPBE single points of the bicrystal and the perfect crystal, in our DFT code (124 atoms): 32 s on one H100.", "RPBE single point of the cleaved cell, in our DFT code (124 atoms): 368 s on 32 vCPUs (AMD EPYC 9755).", "search for the perfect crystal's weakest flat cut, on the learned potential PET-MAD (52 atoms): 63 s on 8 vCPUs (AMD EPYC).", "r²SCAN relaxation and single point of the cleaved cell, in our DFT code, 2 runs (52 atoms): 159 to 217 s each on 16 vCPUs (AMD EPYC 9755, Intel Xeon)."]}